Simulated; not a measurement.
{"formula": "Ba9Mg4N", "space_group": "I4/m", "property": "magnetic ground state among collinear orders", "method": {"name": "r²SCAN", "program": "dft", "known_error": "On metals with no moment on V to Ni or in an f shell in our tests, it told rightly whether a magnet has a net moment or is an antiferromagnet in 4 of 7, gave moments to 7 of 18 that have no magnetic order, and made weak magnets' moments several times too large. Its competing phases and elements may have used any of our builds. Put on one zero, their energies agreed within 0.13 meV per atom in nine of ten, but about one magnetic run in fifty ended in another state."}, "notes": ["The moments are spins alone, and a site's is that within a sphere whose radius is about 0.4 of its atom's shortest bond.", "A label such as Ba2 counts that element's sites, in the structure's order."], "caution": "Some of these results are doubtful; see the notes after them.", "values": {"magnetic_order": "antiferromagnetic", "kind_of_order_is_decided_in_this_method": false, "net_moment_μB_per_formula_unit": 0.0, "site_moments_μB": {"Ba2": [0.1, -0.1], "Mg": [0.17, -0.17, 0.05, -0.05]}, "list_of_orders": [{"order": "weak moments", "energy_meV_per_magnetic_atom": -13.3}, {"order": "parallel spins (no moment on Mg)", "energy_meV_per_magnetic_atom": -10.4}, {"order": "no moments", "energy_meV_per_magnetic_atom": 0}]}, "structure": {"cell": {"a": 14.414, "c": 6.143}, "sites": [["Ba", "2a", 0, 0, 0], ["Ba", "8h", 0.1036, 0.3678, 0], ["Ba", "8h", 0.3345, 0.5839, 0], ["Mg", "8h", 0.1255, 0.7609, 0], ["N", "2b", 0, 0, 0.5]], "relaxed_in": "r²SCAN", "starting_structure": "a calculated one, made by putting other elements into a structure from the Materials Project or the Crystallography Open Database and relaxing it with the learned potential PET-OMat"}, "ground_state": {"method": "r²SCAN", "program": "dft", "energy_above_hull_meV_per_atom": 50}, "notes_on_the_results": {"notes": ["By their coarse meshes of k-points, the list's energies can be several meV off.", "The magnetic order is undecided, since the lowest states are too close to rank with confidence. One of them has a net moment of 0.7 μB per formula unit, and the values are for another. Spins are opposed in all of the Ba2–Mg pairs at 3.79 Å and in none at 3.82 Å. The spins form alternating (100) layers, 3.4 to 3.8 Å apart. Only some starts reach its moments, and DFT often gives such a metal moments that the real one lacks, so this one's may not be real.", "This is the lowest state found from seven collinear starts. The list's distances and energies, per magnetic atom, are from rougher runs with fewer k-points, on the structure relaxed from parallel spins. With the two compared states relaxed and with the full k-points, this state lies 3.1 meV per magnetic atom below parallel spins. The list leaves out further states, from −8.2 up. The atoms that count as magnetic here are 4/9 of the Ba and half of the Mg.", "In its magnetic order, a distortion strains the crystal by up to 1.5% and shifts atoms by up to 0.09 Å, which is averaged out in the structure that is given."]}}